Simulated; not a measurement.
{"formula": "SrMnInCl5", "space_group": "C2/c", "property": "magnetic ordering temperature, exchange couplings and magnons", "method": {"name": "r²SCAN+U+rVV10 (U = 1.7 eV on Mn) fit to collinear orders' energies, with a classical Monte Carlo", "program": "The DFT code and UppASD 6.0.2", "known_error": "On oxides and fluorides with a U it was mostly too low, and came within a quarter of the measured ordering temperature for 7 of 9 in our first test but only 1 of 11 in a second, where it gave 0.1 to 2 times the measured one, and it was far too high for a ferromagnetic iodide."}, "notes": ["These values belong to the calculated collinear order, which may well not be the real one, and another order would have others.", "The couplings are from the energies of collinear orders, with the relaxed crystal held. 15 runs were made, in cells of up to 32 atoms. The k-meshes have 12 to 27 points.", "The model leaves out anisotropy, which can hold a collinear order against a small gain.", "The Curie–Weiss temperature is much rougher than an ordering temperature, and can have the wrong sign where couplings compete.", "A coupling's neighbours are the number of such pairs that an atom of its first site has, on average.", "With the same couplings, quantum spins S would have mean-field and Curie–Weiss temperatures (S + 1)/S times as large as these classical ones.", "With a U the couplings and magnons may still be too strong. Classical spins order too low, which can hide that in the temperature.", "The remaining notes are on the crystal's structure and ground state.", "In our tests on five chlorides and bromides, the gap in r²SCAN with a U was up to 1.5 eV too narrow.", "r²SCAN+U+rVV10 can choose the wrong magnetic order, or give one to a crystal that really has none."], "caution": "Some of these results are doubtful; see the notes after them.", "values": {"neel_temperature_K": null, "mean_field_temperature_K": null, "curie_weiss_temperature_K": -1.5, "model_keeps_the_order": false, "magnon_bandwidth_meV": null, "mean_spins_with_what_they_induce_μB": {"Mn": 5.0}, "chief_couplings": [{"pair": "Mn–Mn", "distance_Å": 5.53, "neighbours": 2, "spins": "opposed", "J_meV": -0.03}, {"pair": "Mn–Mn", "distance_Å": 6.58, "neighbours": 2, "spins": "opposed", "J_meV": -0.01}, {"pair": "Mn–Mn", "distance_Å": 7.59, "neighbours": 4, "spins": "parallel", "J_meV": -0.01}, {"pair": "Mn–Mn", "distance_Å": 7.94, "neighbours": 2, "spins": "opposed", "J_meV": -0.02}, {"pair": "Mn–Mn", "distance_Å": 8.91, "neighbours": 2, "spins": "parallel", "J_meV": -0.06}, {"pair": "Mn–Mn", "distance_Å": 9.28, "neighbours": 2, "spins": "opposed", "J_meV": -0.03}]}, "structure": {"cell": {"a": 8.913, "b": 12.286, "c": 9.784, "beta": 111.84}, "sites": [["Sr", "4a", 0, 0, 0], ["Mn", "4e", 0, 0.3208, 0.25], ["In", "4e", 0, 0.6551, 0.25], ["Cl", "4e", 0, 0.8898, 0.25], ["Cl", "8f", 0.1332, 0.2073, 0.1334], ["Cl", "8f", 0.1741, 0.4259, 0.4501]], "relaxed_in": "r²SCAN+U+rVV10 (U = 1.7 eV on Mn)", "starting_structure": "a calculated one from the Alexandria database"}, "ground_state": {"method": "r²SCAN+U+rVV10", "program": "dft", "energy_above_hull_meV_per_atom": 97, "magnetic_order": "antiferromagnetic", "kind_of_order_is_decided_in_this_method": false}, "notes_on_the_results": {"notes": ["They are fitted to E = −Σ J e·e over pairs of unit vectors, so a positive J favours parallel spins. There are 6 couplings, out to 9.3 Å, which take in those of longer bonds. The fit misses the energies by 0.00 meV per spin, where those energies span 0.27 meV per spin. One of the orders lies 0.07 meV per spin below the calculated order.", "All of one atom's couplings add up to: Mn +0.02 meV. In such a sum each counts as positive where it favours this order. In the model, parallel spins lie 0.20 meV per spin above this order, with the structure held.", "Cooled in UppASD, the model ends in a spiral or canted state, 0.10 meV per spin below this order. That gain is 92.6% of the cooled state's energy. In that state the Mn–Mn pairs at 7.59 Å that are parallel in this order have a mean cosine of +0.06, and the Mn–Mn pairs at 8.91 Å that are parallel in this order have a mean cosine of −0.99.", "In a classical Monte Carlo (UppASD) the cooled state orders at 0.54 K, against 0.83 K in mean field. Since that state isn't the collinear order that was calculated, neither of its temperatures is given as a value. The order's stiffness depends on distant couplings, which stand in for all longer ones, so the Monte Carlo's figure is rough.", "The remaining notes are on the crystal's structure and ground state.", "The magnetic order is undecided, since the lowest states are too close to rank with confidence.", "The gap depends on the order: in r²SCAN+U+rVV10 and on the same k-points, another state, with a net moment of 5.0 μB per formula unit, has a gap that is 0.06 eV narrower."]}, "run_times": {"this_property": ["r²SCAN+U+rVV10 single point, 15 runs (spin-polarised): from 8 s to 35 s (both of those: 32 atoms, 12 k-points) on 16 vCPUs, summing to 5.3 min.", "UppASD, classical Heisenberg Monte Carlo temperature scan with the model's ground state (2 spins and 14 couplings per cell, supercells of some thousands of spins): 53 s on 16 vCPUs (AMD EPYC).", "Together these used 99 vCPU-minutes."]}}